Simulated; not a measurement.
{"formula": "ScMgCo", "space_group": "I4mm", "property": "plasma frequency and Fermi velocity", "method": {"name": "r²SCAN", "program": "The DFT code and BoltzTraP2 26.3.1", "known_error": "In our tests on 28 metals, its plasma frequencies missed the measured ones by 13% in the median and were mostly too high, most of all in the magnets Fe and FeSn, at 1.7 and 2.6 times the measured."}, "notes": ["BoltzTraP2 interpolated the bands from 840 irreducible k-points. The sums over the Fermi surface are at 300 K, without spin–orbit coupling. The plasma frequency is Drude's, unscreened. All electrons are taken to have one mean free path λ, which isn't calculated. Correlations that make electrons heavier are left out.", "These are the figures of the magnetic order that is given, and can change much with that order.", "The remaining notes are on the crystal's structure and ground state.", "r²SCAN puts the magnetic metals Cr, Fe and Co too low in energy beside many of their compounds, so one that has been made can seem unstable, most of all where that element is among its competing phases.", "r²SCAN can give a metal moments that are too large, or that the real one lacks, and can choose the wrong order."], "values": {"plasma_frequency_eV": 3.61, "rms_fermi_velocity_1e5_m_per_s": 4.43, "resistivity_times_mean_free_path_1e-16_ohm_m2": 19.8, "lowest_plasma_frequency_eV": 3.38, "highest_plasma_frequency_eV": 3.72, "resistivity_times_mean_free_path_along_best_axis_1e-16_ohm_m2": 17.6, "resistivity_times_mean_free_path_along_worst_axis_1e-16_ohm_m2": 26.3, "spin_polarisation_of_current_percent": 75}, "structure": {"cell": {"a": 3.154, "c": 10.857}, "sites": [["Sc", "2a", 0, 0, 0], ["Mg", "2a", 0, 0, 0.2746], ["Co", "2a", 0, 0, 0.6301]], "relaxed_in": "r²SCAN", "starting_structure": "a calculated one from the Alexandria database"}, "ground_state": {"method": "r²SCAN", "program": "dft", "energy_above_hull_meV_per_atom": 115, "magnetic_order": "ferromagnetic"}, "notes_on_the_results": {"notes": ["The plasma frequency is 3.72 eV in the ab plane and 3.38 along c, with a root mean square of 3.61.", "The resistivity times λ is 17.6 × 10⁻¹⁶ Ω m² in the ab plane and 26.3 along c, with a harmonic mean of 19.8.", "The mean plasma frequency is 3.38 eV for the majority spin and 1.27 eV for the minority spin, which add in squares. In these sums the two spins have 0.29 and 0.17 states per eV and atom, with root-mean-square velocities of 5.19 and 2.60 × 10⁵ m/s. With one relaxation time, the current's spin polarisation is 75%, in favour of the majority spin."]}, "run_times": {"this_property": ["r²SCAN single point with band energies (3 atoms, 4,096 k-points, bands at 161 k-points, spin-polarised): 47 s on 4 vCPUs (Intel Xeon).", "r²SCAN single point with band energies, 4 runs (3 atoms, 4,096 k-points, spin-polarised): from 18 s (bands at 320 k-points) to 33 s (bands at 840 k-points) on 16 vCPUs (Intel Xeon), summing to 96 s.", "BoltzTraP2, band interpolation and Boltzmann transport, 3 runs (3 atoms, 4 bands): from 10 s (161 irreducible k-points) to 17 s (840 irreducible k-points) on 4 vCPUs (AMD EPYC), summing to 38 s.", "Together these used 31 vCPU-minutes."]}}